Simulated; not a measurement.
{"formula": "LaAg5", "space_group": "P6/mmm", "property": "plasma frequency and Fermi velocity", "method": {"name": "r²SCAN", "program": "The DFT code and BoltzTraP2 26.3.1", "known_error": "In our tests on 28 metals, its plasma frequencies missed the measured ones by 13% in the median and were mostly too high, most of all in the magnets Fe and FeSn, at 1.7 and 2.6 times the measured."}, "notes": ["BoltzTraP2 interpolated the bands from 363 irreducible k-points. The sums over the Fermi surface are at 300 K, without spin–orbit coupling. The plasma frequency is Drude's, unscreened. All electrons are taken to have one mean free path λ, which isn't calculated. Correlations that make electrons heavier are left out."], "caution": "The crystal's structure or ground state is in some doubt; see the notes after the results.", "structure": {"cell": {"a": 5.609, "c": 4.675}, "sites": [["La", "1a", 0, 0, 0], ["Ag", "2c", "1/3", "2/3", 0], ["Ag", "3g", 0.5, 0, 0.5]], "relaxed_in": "r²SCAN", "starting_structure": "a calculated one from the Alexandria database"}, "values": {"plasma_frequency_eV": 4.75, "rms_fermi_velocity_1e5_m_per_s": 6.23, "resistivity_times_mean_free_path_1e-16_ohm_m2": 14.5, "lowest_plasma_frequency_eV": 3.66, "highest_plasma_frequency_eV": 6.41, "resistivity_times_mean_free_path_along_best_axis_1e-16_ohm_m2": 8.55, "resistivity_times_mean_free_path_along_worst_axis_1e-16_ohm_m2": 22.4}, "ground_state": {"method": "r²SCAN", "program": "dft", "energy_above_hull_meV_per_atom": 36, "magnetic_order": "none"}, "notes_on_the_results": {"notes": ["The plasma frequency is 3.66 eV in the ab plane and 6.41 along c, with a root mean square of 4.75. On their own k-mesh, these sums have 0.47 states per eV and atom at the Fermi level.", "The resistivity times λ is 22.4 × 10⁻¹⁶ Ω m² in the ab plane and 8.55 along c, with a harmonic mean of 14.5.", "The remaining notes are on the crystal's structure and ground state.", "Another structure of this formula, one from Alexandria in space group F-43m, lies 28 meV per atom below the crystal."]}, "run_times": {"this_property": ["r²SCAN single point with band energies, 2 runs (6 atoms, 441 k-points): 6 s (bands at 72 k-points) and 7 s (bands at 152 k-points) on 4 vCPUs (AMD EPYC).", "r²SCAN single point with band energies, 3 runs (6 atoms, 441 k-points): from 10 s (bands at 363 k-points) to 23 s (bands at 320 k-points) on 16 vCPUs (Intel Xeon), summing to 47 s.", "BoltzTraP2, band interpolation and Boltzmann transport, 3 runs (6 atoms, 5 bands): from 7 s (72 irreducible k-points) to 9 s (363 irreducible k-points) on 4 vCPUs (AMD EPYC), summing to 25 s.", "Together these used 15 vCPU-minutes."]}}